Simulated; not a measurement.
{"step": "MoP* → Mo* + P*", "face": "β-Mo₂N(001)", "about": "Part of a network of reactions for the thermal atomic layer deposition of Mo2N on itself. The slab was cut from the crystal at rev-vdW-DF2's lattice (a = 4.244, c = 7.987 Å), and is 10.3 Å thick, with its lowest 67% of atoms held and Mo and N outermost. In rev-vdW-DF2 it had the lowest surface energy of 12 endings with the film's own formula, of 8 low-index faces that aren't polar, each in its smallest cell. In rev-vdW-DF2's tests of this slab with Cl, CO and an adatom, a finer k-mesh than the energies' moved an energy of adsorption by up to 0.03 eV (1.3%), a wider cell (where the site was the same) by 0.01 eV (0.4%), and more held layers by 0.01 eV (0.6%), where the percentages are of those energies' mean size. In rev-vdW-DF2 3.5% of the bulk crystal's phonon modes are imaginary, down to 125i cm⁻¹, so it may distort, though this slab didn't. By that functional's static energies this ending would take up more N wherever the film is stable, so a lone fragment here binds to a face that would probably be partly covered. Vibrations are taken on a rigid slab, so by the reduced mass the stretch of a bond to one of its N, other than H's, can be a quarter or more too low. The film is taken to be this form of the crystal, though it may grow in another, or be amorphous.", "method": "Plane-wave PAW DFT in our DFT code. rev-vdW-DF2 made the structures and vibrations, from starts that learned potentials proposed, and r²SCAN+rVV10, optB88-vdW and RPBE are single points on those structures. optB88-vdW is close kin to rev-vdW-DF2, so their agreement shows little, and RPBE has no dispersion, so it binds large fragments too weakly. A star marks what is adsorbed. Each fragment is alone in its cell on a clean face, where a film that grows is crowded and rough. Energies are electronic, with no zero-point energy unless they say so. The slab is Mo72N36, with its lowest 72 atoms held, in a cell of 1.08 nm² by 25 Å, with a dipole correction. Its k-mesh is 2×2 shifted for structures and 3×3 shifted for energies, which are extrapolated from a Gaussian smearing of 0.2 eV. Each energy had a search for lower electronic states. rev-vdW-DF2's also tested for a magnet, and the other methods have spin only where it found one. Wavenumbers are with the slab held still, so by the reduced mass the stretch of a bond to one of its atoms is too low, by up to about half where that atom is much the lighter. Reactants and products are each at their lowest found, and apart, from runs that aren't among those timed here. Atoms count as bonded within 1.22 times the sum of their covalent radii plus 0.1 Å, and hollows of different stacking aren't told apart.", "search": "The learned potential PET-MAD began 18 scans and 40 guesses with the bonds half made, and refined the lowest, which it also tried at 24 other places. Another learned potential climbed from 32 copies of the lowest tops. DFT tried 2 of the lowest paths, and a lower one may exist. Moves between sites and conformers are taken to be faster than the step. One calculator jumped between all these structures, which is the likely cause of any warning on its trajectory's energy.", "known_errors": ["Against 15 barriers of small molecules on Ru, Rh, Ir and NiAl, derived from measurements (three are those of functionals that match molecular beams, one of them RPBE), the mean absolute error was 0.41 eV (46% of the mean size) in rev-vdW-DF2, 0.50 (55%) in r²SCAN+rVV10, 0.35 (39%) in optB88-vdW and 0.16 (18%) in RPBE. On average rev-vdW-DF2 put the 7 from the gas 0.56 eV (77%) too low, the 5 splittings on the surface 0.29 eV (31%) too low and the 3 recombinations 0.28 eV (22%) too high. In rev-vdW-DF2, 29 differences between them of over 0.2 eV (0.87 on average) were 58% off, and 86% had the right sign. So rev-vdW-DF2 missed our pass mark (0.2 eV and 25%, with differences under 50% off and 85% right in sign). RPBE met it. Trends between faces are barely tested. No measured case had a halogen, a precursor or a large ligand, or was on Mo or a silicide.", "In all 26 whole reactions that were checked against tabulated enthalpies (of metal halides, carbonyls and RuO₄), all four methods put the way from the gaseous precursor to the film too far uphill, by a mean 1.6 to 1.9 eV a molecule (47% to 57% of the mean size). Their spread doesn't show this error, and how it's shared among the steps is unknown.", "A random 162 steps were searched again on PET-MAD alone, about three times as hard and from another seed. In rev-vdW-DF2 its top was over 0.1 eV lower (about 14% of a typical barrier) in 24, and that much higher in 11. Only 10 of the lower ones were converged saddles that lead to the products, and those were at most 0.5 eV lower.", "As a test of the program alone, VASP made r²SCAN+rVV10 single points on the same structures for 1099 steps of smaller fragments without spin. Its barriers differed from our DFT code's by a mean 0.004 eV (0.6% of their mean size), and by at most 0.03."], "outcome": "The top is a saddle that was converged on DFT's forces, with a negative curvature along its mode. DFT relaxations from its two sides gave the structures before and after it. Those could stop at 0.05 eV/Å, so either may be a shelf and no true minimum.", "top_above_the_reactants_eV": {"rev-vdW-DF2": 0.56, "r²SCAN+rVV10": 0.56, "optB88-vdW": 0.51, "RPBE": 0.56, "range": "0.05 eV, 9% of their mean size (0.05 eV without RPBE)"}, "reaction_energy_eV": {"rev-vdW-DF2": 0.06, "r²SCAN+rVV10": 0.22, "optB88-vdW": 0.04, "RPBE": 0.11, "range": "0.18 eV, 167% of their mean size (0.18 eV without RPBE)", "signs": "agree"}, "rates": {"about": "By transition-state theory, at kT/h over the highest in free energy of the top and the two sides, with no tunnelling, diffusion or count of equivalent paths. Where two fragments meet, a constant is per site, and is to be multiplied by both coverages. The adsorbate's atoms vibrate harmonically on a rigid slab, with imaginary modes and those under 50 cm⁻¹ raised to that, which understates the entropy of what is loosely bound.", "°C": [200, 300, 400], "forward": {"rev-vdW-DF2_zero_point_change_to_the_top_eV": -0.02, "rev-vdW-DF2_prefactor_over_the_top_at_300_°C_per_s": "6.0e+12", "log10_rate_constant_per_s": {"rev-vdW-DF2": [7.0, 8.0, 8.7], "r²SCAN+rVV10": [6.9, 8.0, 8.7], "optB88-vdW": [7.5, 8.4, 9.1], "RPBE": [7.0, 8.0, 8.7], "range": [0.6, 0.4, 0.4], "range_without_RPBE": [0.6, 0.4, 0.4]}}, "backward": {"rev-vdW-DF2_zero_point_change_to_the_top_eV": 0.0, "rev-vdW-DF2_prefactor_over_the_top_at_300_°C_per_s": "2.1e+12", "log10_rate_constant_per_s": {"rev-vdW-DF2": [7.0, 7.9, 8.6], "r²SCAN+rVV10": [8.7, 9.3, 9.8], "optB88-vdW": [7.3, 8.2, 8.8], "RPBE": [7.6, 8.4, 9.0], "range": [1.7, 1.4, 1.2], "range_without_RPBE": [1.7, 1.4, 1.2]}}}, "in_rev-vdW-DF2": {"apart": {"MoP*": "Mo to 3 Mo and 1 N; P to 4 Mo", "Mo*": "Mo to 5 Mo", "P*": "P to 4 Mo"}, "along_the_path": {"before": {"eV_against_the_top_on_the_structures_mesh": -0.42, "parting_Mo1–P2_Å": 2.4, "bonded": "Mo to 3 Mo and 1 N; P to 4 Mo"}, "top": {"eV_against_the_top_on_the_structures_mesh": 0.0, "parting_Mo1–P2_Å": 2.89, "bonded": "Mo to 4 Mo and 1 N; P to 4 Mo"}, "after": {"eV_against_the_top_on_the_structures_mesh": -0.18, "parting_Mo1–P2_Å": 3.7, "bonded": "Mo to 3 Mo and 1 N; P to 4 Mo"}}, "at_the_top": {"bonds_to_the_slab_Å": {"Mo1–N(s)": [1.96], "Mo1–Mo(s)": [2.45, 2.58, 2.99, 3.12], "P2–Mo(s)": [2.48, 2.54, 2.61, 2.67]}, "own_bonds_Å": {"Mo1–P2": 2.89}, "bader_charge_e": -0.45, "bader_charges_e": {"Mo1": 0.35, "P2": -0.8}, "work_function_eV": {"clean": 4.15, "with_it": 4.13}, "d_band_centre_of_the_bonded_atoms_when_clean_eV": -0.3, "largest_move_of_a_slab_atom_Å": 0.42, "wavenumbers_cm-1": "18i 84 160 218 266 272", "structure_Å": "Mo1 0.00 0.00 1.49; P2 -2.85 0.43 1.30; Mo(s) -1.63 1.91 -0.36; Mo(s) 1.41 -1.10 -0.19; N(s) -0.08 0.56 -0.39; Mo(s) -1.60 -1.12 -0.19; Mo(s) 1.51 1.93 -0.22; Mo(s) -4.48 -0.98 -0.28; Mo(s) -4.43 1.84 -0.22"}}, "run_times": ["a search for a fragment's poses with the learned potential PET-MAD (110 atoms): 319 s on 16 vCPUs (Intel Xeon).", "a search for a step's saddles with the learned potential PET-MAD (110 atoms): 692 s on 16 vCPUs (AMD EPYC).", "rev-vdW-DF2 search for a saddle and its ends in our DFT code, with the learned potential PET-MAD choosing the steps (110 atoms): 2,955 s on 16 vCPUs (Intel Xeon).", "rev-vdW-DF2 relaxation of a slab in our DFT code (108 atoms): 56 s on 16 vCPUs (AMD EPYC).", "rev-vdW-DF2 single point on a slab in our DFT code, with a search for lower electronic states, 3 runs (108 to 110 atoms): 35 to 473 s each on 16 vCPUs (AMD EPYC, Intel Xeon).", "r²SCAN+rVV10 single point on a slab in our DFT code, with a search for lower electronic states, 2 runs (108 to 110 atoms): 332 to 512 s each on 16 vCPUs (Intel Xeon).", "optB88-vdW single point on a slab in our DFT code, with a search for lower electronic states, 2 runs (108 to 110 atoms): 102 to 247 s each on 16 vCPUs (AMD EPYC, Intel Xeon).", "RPBE single point on a slab in our DFT code, with a search for lower electronic states, 2 runs (108 to 110 atoms): 56 to 180 s each on 16 vCPUs (AMD EPYC, Intel Xeon).", "searches for saddles and their ends with a learned potential, and not DFT (110 atoms): 22 s on one shared H100.", "rev-vdW-DF2 force constants of an adsorbate by finite differences in our DFT code (110 atoms): 245 s on 16 vCPUs (AMD EPYC)."]}